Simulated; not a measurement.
{"formula": "KMo2O2(PO4)(P2O7)", "space_group": "C2/c", "property": "surface energy and band edges", "of": {"face": "(1 1 -1)", "terminations": ["half a plane of K, with O at 0.50 Å beneath it as cut", "half a plane of K, with O at 0.50 Å beneath it as cut"]}, "method": {"name": "r²SCAN+U (U = 2.7 eV on Mo) on a slab, with HSE06 for the band edges that are marked so", "program": "dft", "known_error": "Magnets with a gap are untested, and on ten faces of other crystals ionisation energies were on average 0.8 eV too low in r²SCAN and 0.4 eV off in HSE06, and up to 1.7 and 1.1 too low. No slab in those tests had a U."}, "notes": ["The slab was started in the crystal's magnetic order, and no other was tried at the face.", "The band edges are the crystal's own, and leave out the face's states in the gap, which either side may hold.", "The moments are sizes, for each element's outermost atoms, however deep those lie. Each is within a sphere whose radius is about 0.4 of its atom's shortest bond, so a change in that bond at the face changes the value by that alone.", "The cut leaves half of one plane on each side, and a face that ends in a whole plane can have very different values.", "The cut breaks 10.8 K–O (2.72 to 3.57 Å) and 2.7 Mo–O (2.04 Å) bonds per nm², besides 2.7 K–O (3.63 Å) contacts, for the two new faces together.", "The slab's two sides end in the same planes, but their atoms may lie differently, so its energy and stress are their means, and any pair of numbers has one for each.", "The slab is bare and stoichiometric. A learned potential (PET-OMat) chose its cut and starting positions, from which r²SCAN+U relaxed it, with its middle held. A reconstruction may have been missed.", "The remaining notes are on the crystal's structure and ground state.", "The gap in r²SCAN+U may be too narrow, but a U on Mo or W can also open a gap in a crystal that is really a metal.", "r²SCAN+U can choose the wrong magnetic order, or give one to a crystal that really has none.", "A U can give moments to a compound with one d electron that really has none, as it does the metal SrVO₃, and VO₂, whose ions really pair."], "caution": "Some of these results are doubtful; see the notes after them.", "values": {"mean_surface_energy_J_per_m2": 0.45, "ionisation_energy_eV": [5.74, 6.31], "electron_affinity_eV": [3.06, 3.62], "ionisation_energy_hse06_eV": [5.91, 6.48], "electron_affinity_hse06_eV": [2.87, 3.44], "empty_surface_states_below_conduction_bottom_eV": 0.17, "mean_tensile_surface_stress_averaged_over_directions_N_per_m": -0.4, "outer_atoms_move_out_from_slab_middle_A": [{"K": -0.14}, {"K": -0.69}], "moment_within_spheres_of_topmost_atoms_μB": [{"Mo": 0.42}, {"Mo": 0.41}], "their_moment_within_spheres_in_the_crystal_μB": [{"Mo": 0.43}, {"Mo": 0.43}]}, "structure": {"cell": {"a": 10.799, "b": 14.078, "c": 8.886, "beta": 126.53}, "sites": [["K", "4c", 0.25, 0.25, 0], ["Mo", "8f", 0.2453, 0.0804, 0.671], ["P", "4e", 0, 0.9892, 0.25], ["P", "8f", 0.0572, 0.2955, 0.4391], ["O", "4e", 0, 0.2393, 0.25], ["O", "8f", 0.0522, 0.0515, 0.4188], ["O", "8f", 0.0872, 0.3429, 0.0986], ["O", "8f", 0.1255, 0.2258, 0.5965], ["O", "8f", 0.1337, 0.0746, 0.7926], ["O", "8f", 0.1713, 0.3701, 0.4655], ["O", "8f", 0.1748, 0.4732, 0.7698]], "relaxed_in": "r²SCAN+U (U = 2.7 eV on Mo)", "starting_structure": "a measured one from the Crystallography Open Database", "slab": {"atoms": 114, "thickness_A": 21.9, "surface_cell": {"a": 8.87, "b": 9.02, "gamma": 68.2}}}, "ground_state": {"method": "r²SCAN+U", "program": "dft", "energy_above_hull_meV_per_atom": 0, "magnetic_order": "ferromagnetic", "kind_of_order_is_decided_in_this_method": false}, "notes_on_the_results": {"notes": ["Those differ slightly, which adds to the error of any difference between the runs, and can by itself fail a check.", "Relaxing moves K atoms by up to 2.7 Å, so the values are of a face that has rearranged, and may no longer end as it was cut.", "In HSE06 the crystal and the slab may have their open shells in different states, so its band edges are less sure.", "In the slab's middle, the orbitals that have a U started from the crystal's own filling. Near its faces they went on from a thinner slab's, which had started from that too. The free atoms were slightly shaken. Some or all of the outer Mo ions ended in another filling than the crystal's. The outer ions' other fillings weren't searched, and one may lie lower.", "The remaining notes are on the crystal's structure and ground state.", "The magnetic order is undecided, since the lowest states are too close to rank with confidence.", "The gap depends on the order: in r²SCAN+U and on the same k-points, another state, with opposed spins and no net moment, has a gap that is 0.13 eV wider."]}, "run_times": {"this_property": ["The learned potential PET-OMat, first guess at the structure, which DFT may not use (38 atoms): 10 s on 4 vCPUs (Intel Xeon).", "The learned potential PET-OMat, screening and relaxations of candidate slabs, 6 runs: from 9 s (at most 96 atoms) to 16 min (at most 200 atoms, 9 faces) on 16 vCPUs, summing to 39 min.", "r²SCAN+U relaxation in a fixed cell, 5 runs (spin-polarised): from 79 s (76 atoms, 4 k-points, cell with vacuum, 9 steps) to 13 min (114 atoms, 4 k-points, cell with vacuum, 12 steps) on 16 vCPUs, summing to 26 min.", "r²SCAN+U single point, 11 runs (spin-polarised): from 13 s (38 atoms, 20 k-points) to 5.7 min (114 atoms, 9 k-points, cell with vacuum) on 16 vCPUs, summing to 21 min.", "r²SCAN+U single point (152 atoms, 36 k-points, spin-polarised, cell with vacuum): 20 min on 32 vCPUs (AMD EPYC).", "r²SCAN+U single point with band energies, 2 runs (spin-polarised): 13 s (38 atoms, 16 k-points, bands at 1 k-point) and 4.7 min (114 atoms, 9 k-points, bands at 17 k-points, cell with vacuum) on 16 vCPUs.", "HSE06 single point with band energies (38 atoms, 16 k-points, bands at 3 k-points, spin-polarised): 96 s on 16 vCPUs (Intel Xeon).", "HSE06 single point with band energies (38 atoms, 16 k-points, bands at 3 k-points, spin-polarised): 65 s on 32 vCPUs (AMD EPYC).", "PBEsol+U single point, 2 runs (38 atoms, 4 k-points, spin-polarised): 12 to 16 s each on 4 vCPUs (AMD EPYC).", "PBEsol+U search for the lowest filling of the orbitals (38 atoms, 4 k-points, spin-polarised, light settings): 60 s on 4 vCPUs (AMD EPYC).", "HSE06 single point (76 atoms, 4 k-points, spin-polarised, cell with vacuum): 52 min on 32 vCPUs (Intel Xeon).", "r²SCAN+U single point, 3 runs (spin-polarised, cell with vacuum): from 13 min (152 atoms, 4 k-points) to 70 min (114 atoms, 9 k-points) on 32 vCPUs (AMD EPYC), summing to 2.2 h.", "r²SCAN+U single point, with its SCF unconverged (114 atoms, 9 k-points, spin-polarised, cell with vacuum): 40 min on 16 vCPUs (AMD EPYC).", "r²SCAN+U single point, with its SCF unconverged (114 atoms, 42 k-points, spin-polarised, cell with vacuum): 2.7 h on 32 vCPUs (Intel Xeon).", "r²SCAN+U single point, out of memory (114 atoms, 42 k-points, spin-polarised, cell with vacuum): 27 s on 32 vCPUs (Intel Xeon).", "Together these used 233 vCPU-hours.", "These runs were for 4 cuts of its faces together."]}}